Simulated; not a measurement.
{"film": "amorphous In–Ga–Zn oxide (In:Ga:Zn = 4:1:1)", "defect": "none", "method": "Plane-wave PAW DFT in VASP 6.6.1, with the potentials In_d, Ga_d_GW, Zn, O and H, at 450 eV, in a periodic amorphous cell of about 72 metal atoms, made self-consistent at the one k-point (¼, ¼, ¼). Each run begins with a rough one in PBEsol, which in a charged cell gives a BRMIX warning, as it starts from neutral atoms. Every run is a single point at a structure that r²SCAN relaxed in our DFT code, in a cell that a learned potential had quenched. r²SCAN and LAK are meta-GGAs, and HSE06 is a screened hybrid. A shift is a core electron's binding energy, as XPS sees it, less its element's mean in the perfect cell. An initial-state shift has no hole, and is that of the depth of r²SCAN's 1s level, for the metals too. A shift with the hole comes from the cost in total energy of taking an electron from one atom's O 1s, In 3d, Ga 2p or Zn 2p shell and out of the cell, while the valence electrons relax, without spin, and the atoms and the other core electrons are held. That cost less the 1s level's depth is set against its mean over eight O, or two atoms of that metal, drawn at random from the perfect cell, and the difference is added to the initial-state shift. So a cell's drawn atoms of one element have the same mean shift in every method, and the methods' agreement on the metals is partly by construction. The crystals were relaxed in r²SCAN in VASP, and then run likewise. In, Ga and Zn count as bonded to O within 2.65, 2.35 and 2.5 Å, and to H within 2.45, 2.2 and 2.25, and H to O within 1.3.", "film's_making": "The film is modelled by 7 cubic, periodic and stoichiometric cells of 174 atoms, with no surface and no hydrogen of their own. A learned potential cooled each from a melt, at 10 K/ps from 1,900 to 700 K, at no pressure. 1 more of this film's cells was dropped for beginning to crystallise. r²SCAN relaxed the cells to zero pressure, though a cube keeps a shear stress of about 1 GPa, and aged them: it put a vacancy (neutral, and +2) or a proton at each O, or a hydride beside each metal atom, relaxed, undid that and relaxed again, and kept any form that was over 0.04 eV lower with no O–O or metal–metal bond. A wider search can still find lower ones. A sputtered or ALD film isn't made so, and its structure may differ.", "known_errors": "An initial-state shift can have the wrong sign beside a defect: in our first 450 or so defects, r²SCAN's hole added 0.4 to 1.0 eV at a hydroxyl, and took 0.3 to 1.0 eV from a metal with trapped electrons, 0.2 ± 0.1 from a hydride's metal and 0.1 ± 0.2 from an O beside a vacancy. Beside a charged defect that was alone, with no free carriers, the shifts would be roughly 0.2 eV higher for each positive charge and lower for each negative one, which can be 100% of them, and that isn't added. The few drawn atoms leave the zero of the shifts with a hole unsure by about 0.04 eV, or 8% of a shift of 0.5 eV. In five defects' cells, a cutoff of 600 eV or four k-points moved r²SCAN's shifts by at most 0.01 eV, or 2% of their mean size. Between gases, such shifts were within about 5% of those of PySCF with all electrons, though each metal had only two or three gases. No larger cell was tried, and no second code has repeated a film.", "lab_check": "Against hydroxyls' measured O 1s shifts in eight crystalline hydroxides and oxyhydroxides, r²SCAN's were 14% (0.16 eV) off on average, mostly too small, which passes our bar of 25%. LAK's and HSE06's were 12% off. In amorphous InGaZnO₄, ZnGa₂O₄ and ZnAl₂O₄, seven separations of O 1s from a metal's line, less the same in that metal's own oxide, were 92% (0.23 eV) off in r²SCAN, which misses that bar, though the sources themselves scatter by 0.1 to 0.3 eV. The shifts of metal–metal bonds in GaSe and InSe had the right sign and were 33% too small, but are too few for a test. No shift at a vacancy or a hydride was checked.", "series": "XPS shifts: perfect cells of amorphous In–Ga–Zn oxide (In:Ga:Zn = 4:1:1)", "cell": {"name": "cell 1", "atoms": "In48 Ga12 Zn12 O102", "side_Å": 13.16, "film's_density_g/cm³": 6.37}, "atoms": [{"line": "In 3d of atom 17", "neighbours": "O at 2.01, 2.11, 2.12, 2.20 and 2.25 Å; nearest metal In at 3.16 Å", "initial-state_shift_in_r²SCAN_eV": 0.17, "shift_with_the_hole_eV": {"r²SCAN": 0.14, "LAK": 0.14, "HSE06": 0.15}}, {"line": "In 3d of atom 30", "neighbours": "O at 2.06, 2.07, 2.10, 2.18, 2.29 and 2.54 Å; nearest metal Zn at 3.07 Å", "initial-state_shift_in_r²SCAN_eV": -0.1, "shift_with_the_hole_eV": {"r²SCAN": -0.07, "LAK": -0.06, "HSE06": -0.08}}, {"line": "Ga 2p of atom 52", "neighbours": "O at 1.87, 1.88, 1.90 and 1.98 Å; nearest metal Zn at 3.05 Å", "initial-state_shift_in_r²SCAN_eV": 0.36, "shift_with_the_hole_eV": {"r²SCAN": 0.34, "LAK": 0.36, "HSE06": 0.35}}, {"line": "Ga 2p of atom 55", "neighbours": "O at 1.88, 1.88, 1.89, 1.98 and 2.07 Å; nearest metal In at 3.03 Å", "initial-state_shift_in_r²SCAN_eV": -0.21, "shift_with_the_hole_eV": {"r²SCAN": -0.19, "LAK": -0.21, "HSE06": -0.21}}, {"line": "Zn 2p of atom 63", "neighbours": "O at 1.87, 1.90, 2.00 and 2.11 Å; nearest metal In at 2.90 Å", "initial-state_shift_in_r²SCAN_eV": 0.2, "shift_with_the_hole_eV": {"r²SCAN": 0.1, "LAK": 0.12, "HSE06": 0.1}}, {"line": "Zn 2p of atom 69", "neighbours": "O at 1.92, 1.93, 1.99 and 2.01 Å; nearest metal Zn at 2.94 Å", "initial-state_shift_in_r²SCAN_eV": -0.28, "shift_with_the_hole_eV": {"r²SCAN": -0.19, "LAK": -0.2, "HSE06": -0.18}}, {"line": "O 1s of atom 94", "neighbours_(and_how_many_O_each_metal_has)": "Zn at 2.05 Å (6 O), In at 2.11 Å (5 O), In at 2.15 Å (5 O), In at 2.25 Å (6 O)", "initial-state_shift_in_r²SCAN_eV": -0.28, "shift_with_the_hole_eV": {"r²SCAN": -0.31, "LAK": -0.33, "HSE06": -0.32}}, {"line": "O 1s of atom 96", "neighbours_(and_how_many_O_each_metal_has)": "Ga at 2.05 Å (5 O), In at 2.11 Å (5 O), In at 2.24 Å (6 O), In at 2.29 Å (6 O)", "initial-state_shift_in_r²SCAN_eV": 0.21, "shift_with_the_hole_eV": {"r²SCAN": 0.08, "LAK": 0.1, "HSE06": 0.09}}, {"line": "O 1s of atom 106", "neighbours_(and_how_many_O_each_metal_has)": "In at 2.06 Å (5 O), In at 2.09 Å (5 O), In at 2.11 Å (5 O)", "initial-state_shift_in_r²SCAN_eV": -0.46, "shift_with_the_hole_eV": {"r²SCAN": -0.48, "LAK": -0.47, "HSE06": -0.47}}, {"line": "O 1s of atom 121", "neighbours_(and_how_many_O_each_metal_has)": "Zn at 1.93 Å (4 O), Zn at 1.94 Å (4 O), In at 2.01 Å (5 O), Zn at 2.16 Å (5 O)", "initial-state_shift_in_r²SCAN_eV": -0.08, "shift_with_the_hole_eV": {"r²SCAN": 0.02, "LAK": -0.04, "HSE06": 0.0}}, {"line": "O 1s of atom 125", "neighbours_(and_how_many_O_each_metal_has)": "Zn at 1.93 Å (4 O), Zn at 1.94 Å (4 O), In at 2.08 Å (5 O), In at 2.37 Å (6 O)", "initial-state_shift_in_r²SCAN_eV": 0.13, "shift_with_the_hole_eV": {"r²SCAN": 0.18, "LAK": 0.17, "HSE06": 0.17}}, {"line": "O 1s of atom 157", "neighbours_(and_how_many_O_each_metal_has)": "Zn at 1.97 Å (4 O), In at 2.17 Å (5 O), In at 2.25 Å (6 O), In at 2.33 Å (6 O)", "initial-state_shift_in_r²SCAN_eV": -0.01, "shift_with_the_hole_eV": {"r²SCAN": -0.19, "LAK": -0.18, "HSE06": -0.19}}, {"line": "O 1s of atom 158", "neighbours_(and_how_many_O_each_metal_has)": "Ga at 1.79 Å (4 O), Zn at 1.90 Å (4 O), In at 2.06 Å (6 O)", "initial-state_shift_in_r²SCAN_eV": 0.15, "shift_with_the_hole_eV": {"r²SCAN": 0.45, "LAK": 0.46, "HSE06": 0.45}}, {"line": "O 1s of atom 166", "neighbours_(and_how_many_O_each_metal_has)": "In at 2.06 Å (6 O), In at 2.07 Å (5 O), In at 2.18 Å (6 O)", "initial-state_shift_in_r²SCAN_eV": -0.06, "shift_with_the_hole_eV": {"r²SCAN": -0.15, "LAK": -0.11, "HSE06": -0.13}}], "initial-state_shifts_of_all_its_atoms_in_r²SCAN_eV": {"In": {"atoms": 48, "standard_deviation": 0.29, "least": -0.62, "most": 0.69, "mean_by_neighbours,_where_three_or_more_have_them": {"the 3 with 4 O": 0.35, "the 24 with 5 O": 0.04, "the 21 with 6 O": -0.1}}, "Ga": {"atoms": 12, "standard_deviation": 0.18, "least": -0.24, "most": 0.36, "mean_by_neighbours,_where_three_or_more_have_them": {"the 6 with 4 O": -0.01, "the 6 with 5 O": 0.01}}, "Zn": {"atoms": 12, "standard_deviation": 0.27, "least": -0.33, "most": 0.42, "mean_by_neighbours,_where_three_or_more_have_them": {"the 9 with 4 O": 0.01}}, "O": {"atoms": 102, "standard_deviation": 0.36, "least": -0.97, "most": 0.9, "mean_by_neighbours,_where_three_or_more_have_them": {"the 12 with In2Ga": -0.22, "the 4 with In2Ga2": 0.4, "the 5 with In2GaZn": 0.0, "the 4 with In2Zn": -0.46, "the 5 with In2Zn2": 0.2, "the 19 with In3": -0.23, "the 10 with In3Ga": 0.1, "the 13 with In3Zn": 0.15, "the 15 with In4": 0.09, "the 5 with InGaZn": -0.07}}}, "mean_binding_energy_of_O_1s_less_a_metal_line's,_less_the_same_in_its_crystalline_oxide_eV": {"In 3d, against In₂O₃": {"r²SCAN": 0.0, "LAK": 0.0, "HSE06": -0.03}, "Ga 2p, against β-Ga₂O₃": {"r²SCAN": -0.41, "LAK": -0.45, "HSE06": -0.41}, "Zn 2p, against ZnO": {"r²SCAN": -0.52, "LAK": -0.49, "HSE06": -0.48}}, "mean_seconds_for_one_hole_on_16_vCPUs,_with_the_last_two_starting_from_r²SCAN's_orbitals": {"the start in PBEsol": 258, "r²SCAN": 428, "LAK": 509, "HSE06": 2727}, "run_times": ["r²SCAN ground state, with core levels and field gradients, in VASP (174 atoms): 475 s on 16 vCPUs (Intel Xeon).", "single points with a core hole in r²SCAN, then LAK, then HSE06, in VASP, 14 runs (174 atoms): 2,855 to 5,526 s each on 16 vCPUs (AMD EPYC, Intel Xeon).", "LAK ground state, with core levels and field gradients, in VASP (174 atoms): 956 s on 16 vCPUs (AMD EPYC).", "HSE06 ground state, with core levels and field gradients, in VASP (174 atoms): 4,578 s on 16 vCPUs (AMD EPYC)."]}